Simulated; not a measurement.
{"formula": "Cs3Bi", "space_group": "Fm-3m", "property": "effective masses", "method": {"name": "r²SCAN+rVV10 without spin–orbit coupling or phonons, as the bare bands' conductivity masses, averaged over each edge's carriers at 300 K", "program": "The DFT code and BoltzTraP2 26.3.1", "known_error": "Without spin–orbit coupling, masses in compounds of Tl, Pb, Bi, Po or At can be far off, and in our tests on two lead chalcogenides were about four times the measured ones or more."}, "notes": ["The distance to the next band is the least at one k-point, among the states within 0.1 eV of the edge.", "Spin–orbit coupling on its heavy atoms can change the masses markedly.", "Spin–orbit coupling splits a degenerate valence top, and in our tests on nine cubic crystals made the holes' density-of-states mass 1.8 times lighter.", "The remaining notes are on the crystal's structure and ground state.", "Without spin–orbit coupling, the gap in r²SCAN+rVV10 of a compound of Pb, Bi or Po can be far wider than the real one, as it is in PbTe and Bi₂Te₃.", "With spin–orbit coupling a gap in r²SCAN+rVV10 is usually too narrow, so it needn't be nearer the real one than the gap without."], "caution": "The crystal's structure or ground state is in some doubt; see the notes after the results.", "values": {"electron_mass_mₑ": 0.18, "electron_density_of_states_mass_mₑ": 0.17, "effective_density_of_conduction_states_at_300_K_per_cm3": 1.8e+18, "conduction_bottom_at": "Γ", "distance_to_the_next_conduction_band_eV": 0.33, "hole_mass_mₑ": 0.92, "hole_density_of_states_mass_mₑ": 3.0, "effective_density_of_valence_states_at_300_K_per_cm3": 1.3e+20, "valence_top_at": "X", "distance_to_the_next_valence_band_eV": 0.0}, "structure": {"cell": {"a": 9.218}, "sites": [["Cs", "4a", 0, 0, 0], ["Cs", "8c", 0.25, 0.25, 0.25], ["Bi", "4b", 0.5, 0.5, 0.5]], "relaxed_in": "r²SCAN+rVV10", "starting_structure": "a calculated one from the Materials Project"}, "ground_state": {"method": "r²SCAN+rVV10", "program": "dft", "energy_above_hull_meV_per_atom": 0, "magnetic_order": "none"}, "notes_on_the_results": {"notes": ["Two bands meet at the valence top.", "The remaining notes are on the crystal's structure and ground state.", "Learned potentials relaxed some other structures of this formula and put them higher, and DFT didn't calculate them, so one may still be lower."]}, "run_times": {"this_property": ["r²SCAN+rVV10 single point with band energies, 4 runs (4 atoms, 5×5×5 k-mesh): from 7 s (bands at 20 k-points) to 21 s (bands at 89 k-points) on 4 vCPUs (AMD EPYC), summing to 48 s.", "r²SCAN+rVV10 single point with band energies, 2 runs (4 atoms, 5×5×5 k-mesh, bands at 320 k-points): 8 to 10 s each on 16 vCPUs.", "BoltzTraP2, band interpolation and Boltzmann transport (4 atoms, 6 bands, 204 irreducible k-points): 9 s on 4 vCPUs (Intel Xeon).", "Together these used 8.6 vCPU-minutes."]}}